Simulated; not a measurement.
{"defect": "interstitial O", "place": "2.6 Å inside the electrode from interface 1", "stack": "orthorhombic Hf₀.₅Zr₀.₅O₂ between TiN(111) electrodes with 5.6 more O per nm²", "series": ["Interstitial O, in a stack of orthorhombic Hf₀.₅Zr₀.₅O₂ between TiN(111) electrodes with 5.6 more O per nm², by its depth", "Interstitial O inside the electrode, for orthorhombic Hf₀.₅Zr₀.₅O₂ between electrodes, by the electrode"], "model": "The clean cell has 374 atoms and an area of 160 Å², with sides of 15.2 and 10.5 Å. It repeats the electrode and the oxide with no vacuum, so it's a shorted capacitor with two interfaces, whose outer planes of metal are 18.1 Å apart. The electrode is 7 atomic planes of rock-salt TiN(111), ending in Ti. It's strained by +1.6% and +1.3% in the plane, to fit the oxide, which has r²SCAN's lattice. The oxide has 9 O atoms beyond its formula for each interface. Its interior is polarised across the layers, from interface 2 towards interface 1, and its planes of Hf and Zr alternate. From interface 1 to 2, its planes of 12 cations have 20, 24, 25, 24, 24, 24 and 21 O atoms before, between and after them. The oxide's first layer at interface 1 is polarised the other way, which makes a head-to-head wall about 5 Å in, with an extra O atom. The learned potential PET-MAD annealed its faces from 2200 K, with springs that kept the electrode whole and the layers from mixing. r²SCAN took the lowest of 3 such stacks, tried 14 local disturbances on it (none of the last round lowered it by over 0.06 eV), and relaxed its atoms and period. It is one model, and a real interface has many structures. The Zr atoms at the head-to-head wall can trap electrons, which then count in the charge state of a defect beside them.", "method": "Plane-wave PAW DFT, with waves that fade out about a cutoff of 510 eV and end at 561, a shifted 2×2×1 k-mesh and 0.2 eV of Gaussian smearing, extrapolated to none. The meta-GGA r²SCAN relaxed all the atoms. The screened hybrid HSE06, the meta-GGA LAK and the GGA PBEsol are single points on its structures. Each functional's last run had a search for lower electronic states, and a free spin unless a note says otherwise. A hybrid gives the oxide the widest gap of these, and is the least suited to the metal. The learned potential PET-MAD tried it in 14 voids of this region, and relaxed 40 more starts around the best. r²SCAN relaxed 4 of the resulting forms. Before r²SCAN's lowest form was chosen, another learned potential relaxed 64 distortions of the best so far, which gave no new form to try. The lattice is the clean stack's. Every formation energy includes r²SCAN's step to a 4×4×1 mesh, which is −0.01 eV. The oxide's band edges are its bulk's in the same functional, lined up by the potential at its inner atoms. The cell is neutral, so any charge on the defect comes from the electrodes, whose Fermi level sets it. Every value is for this cell's 6.3 × 10¹³ defects per cm², with no correction to a lone defect. Inside the oxide that density favours smaller charges, lowers a positive defect's levels and raises a negative one's. No value has vibrations or temperature.", "known_errors": "Against 10 measured barriers for electrons, in stacks with stoichiometric interfaces, HSE06 was 1.34 eV off on average (42% of their size), mostly too low. That failed our check, as it did no better between like cases than predicting no change. Against 8 measured barriers for electrons, in stacks with oxidised interfaces, HSE06 was 0.80 eV off on average (25% of their size), mostly too low. That failed our check, as it did no better between like cases than predicting no change. A defect's shift of the barrier had the measured sign in 9 of 9 cases in HSE06, as a median over sites, though 7 of those medians were under 0.1 eV. No formation energy or size of a shift was checked. Where this model's barriers differ from a real gate's, a defect inside the oxide can take another charge there, and its energy differs by about its charge times that. In r²SCAN, doubling the cell's area (at one k-point) lowered the formation energies of charged defects inside the oxide by 0.07 to 0.21 eV in HfO₂ (four cases, averaging 3.5% of their mean size) and by 0.4 to 0.5 eV in SiO₂ (three, 23%). It moved two in amorphous Al₂O₃ by −0.1 and +0.7 eV, the second of which had rebuilt the small cell's glass, and two at an interface by up to 0.06 eV. A harder search, from other random starts, agreed within 0.02 eV in 22 of 23 sampled cases, and lowered one O vacancy in a glass by 1.4 eV (23%). Both used only PET-MAD. Further starts from another learned potential lowered 5 of 50 cases by over 0.1 eV, by a median of 0.4 eV (19%) and up to 4.8, and the method says whether this case had those. No search annealed, so a lower form can still be missed, above all in a glass.", "notes": ["In LAK, r²SCAN and PBEsol the oxide's inner atoms hold a little charge at the Fermi level, in the tails of the electrode's states or in states of their own.", "The clean oxide has filled states of its own in its gap, 1.1 eV under the Fermi level in r²SCAN.", "With a free spin HSE06 makes a false magnet of this electrode (0.19 μB on its average atom), so its values here have no spin."], "conventions": "A formation energy exchanges atoms with O₂ molecules. Edges and peaks count from the Fermi level, and the near atoms' places from the defect, with z rising through the oxide from interface 1 to 2. The barrier runs from the Fermi level to the oxide's conduction edge. The bands' shift fades towards a far electrode because the two are shorted. The barrier's shift follows that of the bands back to the nearer interface, and a positive one raises the electrode's effective work function.", "formation_energy_eV": {"HSE06": 1.08, "LAK": 1.47, "r²SCAN": 1.13, "PBEsol": 1.08}, "electron_barrier_of_the_clean_interface_eV": {"HSE06": 0.32, "LAK": 0.12, "r²SCAN": 0.15, "PBEsol": 0.09}, "shift_of_that_barrier_eV": {"HSE06": 0.05, "LAK": 0.03, "r²SCAN": 0.03, "PBEsol": 0.02}, "agreement_of_the_functionals": {"formation_energy": "the same sign in all, with a spread of 0.39 eV, or 33% of its mean size", "shift_of_the_barrier": "within 0.02 eV of zero in some, with a spread of 0.03 eV"}, "relaxed_structure": {"r²SCAN": {"bonds_angstrom": {"O375": {"Ti94": 1.91, "Ti97": 1.91, "Ti93": 1.93, "Ti55": 2.0}}, "broken_bonds_angstrom": {"Ti94–N115": 2.79, "Ti97–N115": 2.79}, "largest_move_of_a_host_atom_angstrom": {"within 5 Å": 0.72, "beyond": 0.12}, "near_atoms_angstrom": {"O375": [0.0, 0.0, 0.0], "Ti94": [-0.09, 1.88, 0.29], "Ti97": [1.6, -1.0, 0.24], "Ti93": [-1.6, -0.99, 0.41], "Ti55": [-0.04, -0.03, -2.0], "N115": [-0.19, -0.15, 2.21], "N76": [1.7, 0.95, -1.09], "N72": [-1.76, 0.97, -1.0], "N75": [-0.04, -2.02, -1.0], "Ti136": [1.49, 0.9, 2.63], "Ti132": [-1.67, 0.86, 2.69], "N116": [1.46, 2.6, 1.44], "N119": [2.98, -0.01, 1.46], "Ti135": [0.07, -1.94, 2.71], "N114": [1.5, -2.66, 1.44], "N112": [-1.58, 2.58, 1.56], "Ti98": [2.99, 1.73, 0.25]}}}, "other_minima_without_the_electronic_search": {"r²SCAN": [{"eV_higher": 0.05, "bonded_to": "four Ti"}]}, "electrons": {"HSE06": {"oxide_edges_nearest_the_defect_in_the_clean_stack_eV": {"valence": -5.24, "conduction": 0.32}, "bader_charges": {"O375": -1.24, "Ti94": 1.89, "Ti97": 1.9, "Ti93": 1.89, "Ti55": 1.96}, "their_changes_from_the_clean_stack": {"Ti94": 0.03, "Ti97": 0.04, "Ti93": 0.06, "Ti55": 0.08}, "shift_of_the_oxide's_bands_eV_by_distance_from_that_interface": {"4 Å": 0.03, "6 Å": 0.04, "9 Å": 0.04, "12 Å": 0.03, "14 Å": 0.02}}, "LAK": {"oxide_edges_nearest_the_defect_in_the_clean_stack_eV": {"valence": -4.46, "conduction": 0.12}, "bader_charges": {"O375": -1.21, "Ti94": 1.9, "Ti97": 1.91, "Ti93": 1.9, "Ti55": 1.95}, "their_changes_from_the_clean_stack": {"Ti94": 0.02, "Ti97": 0.03, "Ti93": 0.04, "Ti55": 0.06}, "spin_on_the_near_atoms_muB": 0.0, "shift_of_the_oxide's_bands_eV_by_distance_from_that_interface": {"4 Å": 0.02, "6 Å": 0.03, "9 Å": 0.03, "12 Å": 0.02, "14 Å": 0.02}}, "r²SCAN": {"oxide_edges_nearest_the_defect_in_the_clean_stack_eV": {"valence": -4.3, "conduction": 0.15}, "bader_charges": {"O375": -1.19, "Ti94": 1.83, "Ti97": 1.85, "Ti93": 1.84, "Ti55": 1.9}, "their_changes_from_the_clean_stack": {"Ti94": 0.02, "Ti97": 0.03, "Ti93": 0.05, "Ti55": 0.07}, "spin_on_the_near_atoms_muB": 0.0, "shift_of_the_oxide's_bands_eV_by_distance_from_that_interface": {"4 Å": 0.02, "6 Å": 0.03, "9 Å": 0.03, "12 Å": 0.02, "14 Å": 0.02}}, "PBEsol": {"oxide_edges_nearest_the_defect_in_the_clean_stack_eV": {"valence": -3.78, "conduction": 0.09}, "bader_charges": {"O375": -1.14, "Ti94": 1.74, "Ti97": 1.75, "Ti93": 1.75, "Ti55": 1.8}, "their_changes_from_the_clean_stack": {"Ti94": 0.03, "Ti97": 0.03, "Ti93": 0.06, "Ti55": 0.07}, "spin_on_the_near_atoms_muB": 0.0, "shift_of_the_oxide's_bands_eV_by_distance_from_that_interface": {"4 Å": 0.02, "6 Å": 0.02, "9 Å": 0.02, "12 Å": 0.02, "14 Å": 0.01}}}, "run_times": ["survey of an interstitial's places with the learned potential PET-MAD (375 atoms): 281 s on 16 vCPUs (AMD EPYC).", "search of the defect's forms with the learned potential PET-MAD (375 atoms): 632 s on 16 vCPUs (Intel Xeon).", "relaxation with r²SCAN, 5 runs (374 to 375 atoms): 123 to 475 s each on 32 vCPUs (AMD EPYC).", "single point with r²SCAN, 4 runs (374 to 375 atoms): 703 to 1,710 s each on 32 vCPUs (AMD EPYC).", "relaxations with a learned potential, and not DFT (375 atoms): 13 s on one shared H100.", "single point with HSE06, 3 runs (374 to 375 atoms): 134 to 2,319 s each on one H200.", "single point with LAK, 2 runs (374 to 375 atoms): 1,137 to 1,613 s each on 32 vCPUs (AMD EPYC).", "single point with PBEsol, 2 runs (374 to 375 atoms): 508 to 1,277 s each on 32 vCPUs (AMD EPYC)."]}